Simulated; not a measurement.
{"formula": "Sc5Se4S", "space_group": "Immm", "property": "optical response and colour of a metal", "method": {"name": "r²SCAN", "program": "our DFT code", "known_error": "In our tests on 21 metals, its reflectance near 633 nm missed the measured one by 4 percentage points in the median, but by 19 to 28 in copper, TiN and AuAl₂, and in an earlier test by 38 in VN."}, "notes": ["The spectrum is that of independent particles, without local fields or spin–orbit coupling. The free electrons' damping isn't calculated, but taken as 0.1 eV. The transitions between bands are smeared by 0.1 eV, and their lifetimes, which would smooth peaks and dips, are left out.", "A reflectance is a flat surface's at normal incidence, and the colour is that of its mirror reflection in daylight. They and ε are means over polarisations. The film is free-standing and has that mean ε, and the sunlight is AM1.5G. The sphere is far smaller than the wavelength, and a value for a range is a mean over photon energy. The dip is the lowest clear local minimum from 390 to 750 nm, and its place is only rough.", "The lowest plasmon is taken as the first energy at which ε₁ rises through zero with an ε₂ under 2, or under 5 if that zero is sharp. The strongest peak of energy loss can lie far higher.", "The remaining notes are on the crystal's structure and ground state.", "Another structure of this formula, one from Alexandria in space group I4/m, lies 14 meV per atom below the crystal."], "structure": {"cell": {"a": 3.816, "b": 5.415, "c": 19.179}, "sites": [["Sc", "2a", 0, 0, 0], ["Sc", "4i", 0, 0, 0.2015], ["Sc", "4i", 0, 0, 0.4091], ["Se", "4j", 0.5, 0, 0.1005], ["Se", "4j", 0.5, 0, 0.3034], ["S", "2d", 0.5, 0, 0.5]], "relaxed_in": "r²SCAN", "starting_structure": "a calculated one from the Alexandria database"}, "values": {"unscreened_plasma_energy_of_free_electrons_eV": 5.31, "least_unscreened_plasma_energy_over_polarisations_eV": 4.8, "polarisation_of_plasmon_and_onset": "along b", "lowest_plasmon_eV": 2.53, "interband_onset_eV": null, "width_of_clear_window_above_plasmon_eV": 0.0, "reflectance_percent": {"450 nm": 5, "550 nm": 50, "633 nm": 64, "650 nm": 66}, "permittivity_at_633_nm": {"ε1": -4.4, "ε2": 3.0}, "dip_in_reflectance": {"wavelength_nm": 440, "reflectance_percent": 4}, "interband_ε2": {"0.5 eV": 21, "0.75 eV": 7.2, "1 eV": 4.9, "1.25 eV": 3.8, "1.5 eV": 3.4, "2 eV": 2.6, "3 eV": 0.88, "5 eV": 7.6}, "plasmonic_quality_−ε1/ε2_at_633_nm": 1.4, "colour_CIELAB": {"L*": 75, "a*": 0, "b*": 66, "C*": 66}, "sunlight_absorbed_by_an_opaque_piece_percent": 36, "daylight_through_a_10_nm_film_percent": 77, "width_of_hyperbolic_range_eV": 0.0, "absorption_of_a_small_sphere_in_water_um2_per_um3": {"400 to 700 nm": 41, "700 to 1350 nm": 8.9}, "mean_interband_ε2_from_800_to_2500_nm": 6.3}, "ground_state": {"method": "r²SCAN", "program": "our DFT code", "energy_above_hull_meV_per_atom": 50, "magnetic_order": "none"}, "repeats": [{"of": "a metal's optical spectrum", "report": ["Where the record gives no value, any figure that this repeat has for it isn't a value either.", "Optical spectrum by independent particles, in VASP with r²SCAN, on the structure that r²SCAN relaxed in our DFT code, without local fields or spin–orbit coupling. It takes from our DFT code what the highest bands add to ε₁. The free electrons' damping isn't calculated, but taken as 0.1 eV. VASP smears the transitions by 0.25 eV, against 0.1 in our DFT code, so more of the lowest ones' absorption can show at 0.5 eV.", "The free electrons' plasma energy is 5.10 eV (5.2 along a, 5.7 along b and 4.3 along c). The plasmon is given for light polarised along b, where the crystal conducts best. With the other transitions, the lowest plasmon lies at 2.48 eV, where that polarisation's ε₁ rises through zero and ε₂, with the free electrons' part, is 1.4. By axis, the lowest plasmons are: 2.52 eV along a, 2.48 eV along b and 2.57 eV along c.", "The transitions between bands give a mean ε₂ of 44 at 0.5 eV, 5.4 at 1 eV, 2.4 at 2 eV, 1.2 at 3 eV and 7.0 at 5 eV. Up to 8 eV, it has a peak of 8.4 at 5.4 eV. For light polarised along b, their ε₂ is already over 1 at 0.3 eV, the lowest energy that is looked at, so no onset is given. But it falls under 1 higher up. Counting only energies below 5 eV, it stays there longest from 2.65 eV, and that stretch ends at 2.89 eV. It is over 1 at the plasmon, so no clear window, in which it would stay under 1, opens there.", "At 633 nm (1.96 eV) the mean ε is −4.0 + 2.9i, so that −ε₁/ε₂ is 1.4, and a flat surface reflects 63%, as a mean over polarisations. By axis it reflects 65% along a, 63% along b and 61% along c, a contrast of 4 points.", "It reflects 5% at 450 nm, 45% at 550 nm and 66% at 650 nm, with a dip to 5% at 449 nm. In daylight that is a lightness L* of 72, with a* = 5 (red is positive and green negative) and b* = 64 (yellow is positive and blue negative), for a chroma of 64.", "An opaque piece absorbs 37% of sunlight (AM1.5G), and a free film 10 nm thick, with its ε averaged over directions, would pass 78% of daylight.", "A sphere of it in water, far smaller than the wavelength, has a cross-section for absorption, in μm² for each μm³, of 40 from 400 to 700 nm and 9.4 from 700 to 1350 nm, as means over photon energy. Between 0.5 and 5 eV its most prominent peak is at 2.07 eV, where it is 83 and ε is −3.1 + 2.4i for the polarisation that absorbs most. The sphere's plasmon needs ε₁ near −3.5 and a small ε₂.", "From 800 to 2500 nm the transitions between bands give a mean ε₂ of 9.8. Within that range their ε₂ is 44 at 0.5 eV, 11 at 0.75 eV, 5.4 at 1 eV, 4.0 at 1.25 eV and 3.5 at 1.5 eV.", "From 2.49 eV to 2.56 eV, ε₁ is negative for one polarisation and positive for another. But to count as hyperbolic it has to be larger in size than ε₂ in both, and no such range is 0.05 eV wide. Within that stretch it comes nearest at 2.52 eV, where ε is 0.01 + 1.4i along a, 0.25 + 1.4i along b and −0.29 + 1.8i along c.", "These values are from the mean of the spectra on several k-meshes, whose plasma energies are 5.0, 5.1 and 5.2 eV."]}], "notes_on_the_results": {"notes": ["The free electrons' plasma energy is 5.31 eV (5.3 along a, 5.8 along b and 4.8 along c). The plasmon is given for light polarised along b, where the crystal conducts best. With the transitions between bands, the lowest plasmon lies at 2.53 eV, where that polarisation's ε₁ rises through zero and ε₂, with the free electrons' part, is 1.3. By axis, the lowest plasmons are: 2.58 eV along a, 2.53 eV along b and 2.61 eV along c.", "Up to 8 eV, the mean ε₂ of the transitions between bands has a local peak of 8.5 at 5.5 eV. For light polarised along b, the ε₂ of the transitions between bands is already over 1 at 0.3 eV, the lowest energy that is looked at, so no onset is given. But it falls under 1 higher up. Counting only energies below 5 eV, it stays there longest from 2.62 eV, and that stretch ends at 3.10 eV. It is over 1 at the plasmon, so no clear window, in which it would stay under 1, opens there.", "At 633 nm, depending on the polarisation, it reflects 67% along a, 65% along b and 62% along c, a contrast of 5 points.", "Between 0.5 and 5 eV, a small sphere of it in water absorbs with its most prominent peak at 2.14 eV, where its cross-section for each volume is 88 μm² per μm³ and ε is −3.0 + 2.2i for the polarisation that absorbs most. The sphere's plasmon needs ε₁ near −3.5 and a small ε₂.", "From 2.54 eV to 2.61 eV, ε₁ is negative for one polarisation and positive for another. But to count as hyperbolic it has to be larger in size than ε₂ in both, and no such range is 0.05 eV wide. Within that stretch it comes nearest at 2.57 eV, where ε is −0.04 + 1.3i along a, 0.22 + 1.3i along b and −0.26 + 1.6i along c."]}, "run_times": {"this_property": ["Our DFT code, r²SCAN single point with independent-particle optics (10 atoms, 336 k-points, 83 empty bands): 93 min on 4 vCPUs (AMD EPYC)."]}}